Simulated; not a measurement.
{"material": "amorphous Dy₀.₇Si₀.₃O₁.₆₅ on 4H-SiC", "family": "amorphous insulators on GaN and silicon carbide", "design": {"channel": "4H-SiC", "host": "Dy", "guest": "Si", "share": 0.3, "nitrogen": 0}, "what": "one periodic stack of amorphous Dy₀.₇Si₀.₃O₁.₆₅ and 4H-SiC(0001), with two interfaces", "formula": "Dy26C120H24O73Si131", "method": "Quenched from the melt with the learned potential PET-MAD, and partly relaxed in r²SCAN (our DFT code) with the channel's inner planes held. The barriers use this stack's line-up, HSE06 edges for the channel, and dielectric-dependent PBE0 edges for the vibrating glass. The channel is two mirrored halves, whose backs are capped with hydrogen and face each other across a gap.", "check_against_measurements": {"summary": "Barriers for holes were compared with 18 photoemission values from three groups, mostly of simple oxides on GaN. A change of insulator within one group's values was 0.63 eV off, against 1.03 eV for predicting no change, but among the metal oxides alone it was hardly better than predicting no change. Barriers for electrons failed the same check (1.6 eV off, no better than no change), and oxynitrides, the interface's own dipole and the other properties are unchecked.", "properties": {"barrier for holes": {"bar": "missed, with an error in a change of 0.63 eV, where 0.5 was allowed and predicting no change gives 1.03", "least_change_taken_as_resolved": "0.65 eV"}}, "failed": {"barrier for electrons": "an error in a change of 1.63 eV, against a bar of 0.50 and 1.60 for predicting no change"}}, "known_limit": "Against 12 measured cases on GaN and SiC, ten of this method's conduction edges were within about 0.8 eV, as often high as low. MgO's was about 3 eV too low, and that of an oxide of Al and Ti 1.5 eV too high. So a change in the barrier for electrons between insulators was no better than predicting none. Where our DFT code holds a lanthanide's 4f shell in the core, it uses pslibrary's PAW files with an added f projector. That projector was set by agreement with VASP, so a repeat in VASP isn't wholly independent.", "caveats": ["The learned potential treated Dy as Y. DFT has Dy with its 4f shell in the core, so the edges leave out any 4f levels.", "By our own rule, a cell is partly crystallised if its cations' strongest Bragg peak is over half a perfect crystal's. Glassy ones have 0.15 to 0.4 of it, and some lie between.", "The hybrid's gaps of these glasses can miss those of real films by about 2 eV either way. Silica's is 9.9 eV against a measured 8.9 (Afanas'ev and Stesmans, 2000), and MgO's barriers on GaN are 2.3 eV for holes and 0.1 for electrons, against a measured 1.2 and 2.8 (Supardan and colleagues, 2019)."], "quench_ps": 13.8, "partly_crystallised": false, "strongest_bragg_peak_of_the_cations": 0.291, "barriers_ev": {"electrons": 0.373, "holes": 2.995}, "r2scan_gap_at_one_k_point_ev": 2.556, "largest_force_left_ev_angstrom": 0.093, "structure_from_learned_potential": {"lattice_angstrom": [[9.228, 5.328, 0.0], [-9.228, 5.328, 0.0], [0.0, 0.0, 45.145]], "sites_fractional": [["Si", 0.9934, 0.4987, 0.6066], ["Si", 0.1667, 0.832, 0.6092], ["Si", 0.0009, 0.0007, 0.6068], ["Si", 0.1662, 0.3394, 0.6082], ["Si", 0.3322, 0.6676, 0.6051], ["Si", 0.3332, 0.1647, 0.6097], ["Si", 0.4995, 0.5042, 0.6089], ["Si", 0.6687, 0.8372, 0.6046], ["Si", 0.5025, 0.0035, 0.6079], ["Si", 0.6652, 0.3394, 0.6071], ["Si", 0.8334, 0.6703, 0.6085], ["Si", 0.836, 0.1705, 0.6028], ["C", 0.1636, 0.6664, 0.5931], ["C", 0.334, 0.0, 0.5943], ["C", 0.1673, 0.1694, 0.5951], ["C", 0.3337, 0.5009, 0.593], ["C", 0.5014, 0.837, 0.5929], ["C", 0.4963, 0.3349, 0.5943], ["C", 0.6658, 0.6687, 0.5935], ["C", 0.8358, 0.0016, 0.5915], ["C", 0.667, 0.1707, 0.5931], ["C", 0.8307, 0.5036, 0.5928], ["C", 0.0018, 0.8355, 0.5942], ["C", 0.0014, 0.3364, 0.592], ["Si", 0.1657, 0.6668, 0.5514], ["Si", 0.3333, 0.0001, 0.5521], ["Si", 0.1671, 0.1672, 0.5521], ["Si", 0.3334, 0.4995, 0.5514], ["Si", 0.5, 0.8341, 0.551], ["Si", 0.4989, 0.3336, 0.552], ["Si", 0.6662, 0.6663, 0.5515], ["Si", 0.8341, 0.9998, 0.5502], ["Si", 0.6661, 0.1676, 0.5511], ["Si", 0.8327, 0.5008, 0.5513], ["Si", 0.0006, 0.8336, 0.5518], ["Si", 0.0009, 0.3344, 0.5507], ["C", 0.1667, 0.5, 0.5374], ["C", 0.3333, 0.8333, 0.5374], ["C", 0.1667, 1.0, 0.5374], ["C", 0.3333, 0.3333, 0.5374], ["C", 0.5, 0.6667, 0.5374], ["C", 0.5, 0.1667, 0.5374], ["C", 0.6667, 0.5, 0.5374], ["C", 0.8333, 0.8333, 0.5374], ["C", 0.6667, 1.0, 0.5374], ["C", 0.8333, 0.3333, 0.5374], ["C", 0.0, 0.6667, 0.5374], ["C", 0.0, 0.1667, 0.5374], ["Si", 0.1667, 0.5, 0.4955], ["Si", 0.3333, 0.8333, 0.4955], ["Si", 0.1667, 1.0, 0.4955], ["Si", 0.3333, 0.3333, 0.4955], ["Si", 0.5, 0.6667, 0.4955], ["Si", 0.5, 0.1667, 0.4955], ["Si", 0.6667, 0.5, 0.4955], ["Si", 0.8333, 0.8333, 0.4955], ["Si", 0.6667, 1.0, 0.4955], ["Si", 0.8333, 0.3333, 0.4955], ["Si", 0.0, 0.6667, 0.4955], ["Si", 0.0, 0.1667, 0.4955], ["C", 0.1667, 0.6667, 0.4815], ["C", 0.3333, 0.0, 0.4815], ["C", 0.1667, 0.1667, 0.4815], ["C", 0.3333, 0.5, 0.4815], ["C", 0.5, 0.8333, 0.4815], ["C", 0.5, 0.3333, 0.4815], ["C", 0.6667, 0.6667, 0.4815], ["C", 0.8333, 0.0, 0.4815], ["C", 0.6667, 0.1667, 0.4815], ["C", 0.8333, 0.5, 0.4815], ["C", 0.0, 0.8333, 0.4815], ["C", 0.0, 0.3333, 0.4815], ["Si", 0.1667, 0.6667, 0.4397], ["Si", 0.3333, 0.0, 0.4397], ["Si", 0.1667, 0.1667, 0.4397], ["Si", 0.3333, 0.5, 0.4397], ["Si", 0.5, 0.8333, 0.4397], ["Si", 0.5, 0.3333, 0.4397], ["Si", 0.6667, 0.6667, 0.4397], ["Si", 0.8333, 0.0, 0.4397], ["Si", 0.6667, 0.1667, 0.4397], ["Si", 0.8333, 0.5, 0.4397], ["Si", 0.0, 0.8333, 0.4397], ["Si", 0.0, 0.3333, 0.4397], ["C", 1.0, 0.5, 0.4259], ["C", 0.1667, 0.8333, 0.4259], ["C", 0.0, 0.0, 0.4259], ["C", 0.1667, 0.3333, 0.4259], ["C", 0.3333, 0.6667, 0.4259], ["C", 0.3333, 0.1667, 0.4259], ["C", 0.5, 0.5, 0.4259], ["C", 0.6667, 0.8333, 0.4259], ["C", 0.5, 1.0, 0.4259], ["C", 0.6667, 0.3333, 0.4259], ["C", 0.8333, 0.6667, 0.4259], ["C", 0.8333, 0.1667, 0.4259], ["Si", 1.0, 0.5, 0.3839], ["Si", 0.1667, 0.8333, 0.3839], ["Si", 0.0, 0.0, 0.3839], ["Si", 0.1667, 0.3333, 0.3839], ["Si", 0.3333, 0.6667, 0.3839], ["Si", 0.3333, 0.1667, 0.3839], ["Si", 0.5, 0.5, 0.3839], ["Si", 0.6667, 0.8333, 0.3839], ["Si", 0.5, 1.0, 0.3839], ["Si", 0.6667, 0.3333, 0.3839], ["Si", 0.8333, 0.6667, 0.3839], ["Si", 0.8333, 0.1667, 0.3839], ["C", 0.1667, 0.6667, 0.37], ["C", 0.3333, 0.0, 0.37], ["C", 0.1667, 0.1667, 0.37], ["C", 0.3333, 0.5, 0.37], ["C", 0.5, 0.8333, 0.37], ["C", 0.5, 0.3333, 0.37], ["C", 0.6667, 0.6667, 0.37], ["C", 0.8333, 0.0, 0.37], ["C", 0.6667, 0.1667, 0.37], ["C", 0.8333, 0.5, 0.37], ["C", 0.0, 0.8333, 0.37], ["C", 0.0, 0.3333, 0.37], ["H", 0.1667, 0.6667, 0.3463], ["H", 0.3333, 0.0, 0.3463], ["H", 0.1667, 0.1667, 0.3463], ["H", 0.3333, 0.5, 0.3463], ["H", 0.5, 0.8333, 0.3463], ["H", 0.5, 0.3333, 0.3463], ["H", 0.6667, 0.6667, 0.3463], ["H", 0.8333, 0.0, 0.3463], ["H", 0.6667, 0.1667, 0.3463], ["H", 0.8333, 0.5, 0.3463], ["H", 0.0, 0.8333, 0.3463], ["H", 0.0, 0.3333, 0.3463], ["Si", 0.9961, 0.4959, 0.0004], ["Si", 0.1676, 0.8294, 0.9998], ["Si", 0.0016, 0.0062, 0.0005], ["Si", 0.1654, 0.3332, 0.0004], ["Si", 0.337, 0.6674, 0.9997], ["Si", 0.3306, 0.1663, 0.9997], ["Si", 0.5006, 0.4983, 0.9993], ["Si", 0.6681, 0.836, 0.9994], ["Si", 0.4978, 0.0005, 0.9979], ["Si", 0.6672, 0.337, 0.9993], ["Si", 0.8351, 0.6698, 0.9993], ["Si", 0.8349, 0.1673, 0.0009], ["C", 0.1668, 0.6635, 0.0137], ["C", 0.3324, 0.9987, 0.0134], ["C", 0.1668, 0.169, 0.0147], ["C", 0.3334, 0.4995, 0.0132], ["C", 0.5006, 0.8356, 0.0132], ["C", 0.4993, 0.3323, 0.0136], ["C", 0.6677, 0.6679, 0.0133], ["C", 0.8334, 0.0009, 0.0143], ["C", 0.6668, 0.1671, 0.0125], ["C", 0.8333, 0.503, 0.0138], ["C", 0.0024, 0.8368, 0.0126], ["C", 0.9991, 0.3322, 0.0147], ["Si", 0.167, 0.6662, 0.0556], ["Si", 0.3334, 0.9996, 0.0553], ["Si", 0.1668, 0.1672, 0.056], ["Si", 0.3332, 0.4998, 0.0555], ["Si", 0.4999, 0.8339, 0.0553], ["Si", 0.4999, 0.3332, 0.0554], ["Si", 0.6668, 0.6667, 0.0553], ["Si", 0.8332, 0.0001, 0.056], ["Si", 0.6664, 0.1664, 0.0552], ["Si", 0.833, 0.5007, 0.0556], ["Si", 0.0005, 0.8341, 0.0553], ["Si", 0.9998, 0.333, 0.0561], ["C", 0.1667, 0.5, 0.0696], ["C", 0.3333, 0.8333, 0.0696], ["C", 0.1667, 1.0, 0.0696], ["C", 0.3333, 0.3333, 0.0696], ["C", 0.5, 0.6667, 0.0696], ["C", 0.5, 0.1667, 0.0696], ["C", 0.6667, 0.5, 0.0696], ["C", 0.8333, 0.8333, 0.0696], ["C", 0.6667, 1.0, 0.0696], ["C", 0.8333, 0.3333, 0.0696], ["C", 0.0, 0.6667, 0.0696], ["C", 0.0, 0.1667, 0.0696], ["Si", 0.1667, 0.5, 0.1115], ["Si", 0.3333, 0.8333, 0.1115], ["Si", 0.1667, 1.0, 0.1115], ["Si", 0.3333, 0.3333, 0.1115], ["Si", 0.5, 0.6667, 0.1115], ["Si", 0.5, 0.1667, 0.1115], ["Si", 0.6667, 0.5, 0.1115], ["Si", 0.8333, 0.8333, 0.1115], ["Si", 0.6667, 1.0, 0.1115], ["Si", 0.8333, 0.3333, 0.1115], ["Si", 0.0, 0.6667, 0.1115], ["Si", 0.0, 0.1667, 0.1115], ["C", 0.1667, 0.6667, 0.1255], ["C", 0.3333, 0.0, 0.1255], ["C", 0.1667, 0.1667, 0.1255], ["C", 0.3333, 0.5, 0.1255], ["C", 0.5, 0.8333, 0.1255], ["C", 0.5, 0.3333, 0.1255], ["C", 0.6667, 0.6667, 0.1255], ["C", 0.8333, 0.0, 0.1255], ["C", 0.6667, 0.1667, 0.1255], ["C", 0.8333, 0.5, 0.1255], ["C", 0.0, 0.8333, 0.1255], ["C", 0.0, 0.3333, 0.1255], ["Si", 0.1667, 0.6667, 0.1673], ["Si", 0.3333, 0.0, 0.1673], ["Si", 0.1667, 0.1667, 0.1673], ["Si", 0.3333, 0.5, 0.1673], ["Si", 0.5, 0.8333, 0.1673], ["Si", 0.5, 0.3333, 0.1673], ["Si", 0.6667, 0.6667, 0.1673], ["Si", 0.8333, 0.0, 0.1673], ["Si", 0.6667, 0.1667, 0.1673], ["Si", 0.8333, 0.5, 0.1673], ["Si", 0.0, 0.8333, 0.1673], ["Si", 0.0, 0.3333, 0.1673], ["C", 1.0, 0.5, 0.1811], ["C", 0.1667, 0.8333, 0.1811], ["C", 0.0, 0.0, 0.1811], ["C", 0.1667, 0.3333, 0.1811], ["C", 0.3333, 0.6667, 0.1811], ["C", 0.3333, 0.1667, 0.1811], ["C", 0.5, 0.5, 0.1811], ["C", 0.6667, 0.8333, 0.1811], ["C", 0.5, 1.0, 0.1811], ["C", 0.6667, 0.3333, 0.1811], ["C", 0.8333, 0.6667, 0.1811], ["C", 0.8333, 0.1667, 0.1811], ["Si", 1.0, 0.5, 0.2231], ["Si", 0.1667, 0.8333, 0.2231], ["Si", 0.0, 0.0, 0.2231], ["Si", 0.1667, 0.3333, 0.2231], ["Si", 0.3333, 0.6667, 0.2231], ["Si", 0.3333, 0.1667, 0.2231], ["Si", 0.5, 0.5, 0.2231], ["Si", 0.6667, 0.8333, 0.2231], ["Si", 0.5, 1.0, 0.2231], ["Si", 0.6667, 0.3333, 0.2231], ["Si", 0.8333, 0.6667, 0.2231], ["Si", 0.8333, 0.1667, 0.2231], ["C", 0.1667, 0.6667, 0.2371], ["C", 0.3333, 0.0, 0.2371], ["C", 0.1667, 0.1667, 0.2371], ["C", 0.3333, 0.5, 0.2371], ["C", 0.5, 0.8333, 0.2371], ["C", 0.5, 0.3333, 0.2371], ["C", 0.6667, 0.6667, 0.2371], ["C", 0.8333, 0.0, 0.2371], ["C", 0.6667, 0.1667, 0.2371], ["C", 0.8333, 0.5, 0.2371], ["C", 0.0, 0.8333, 0.2371], ["C", 0.0, 0.3333, 0.2371], ["H", 0.1667, 0.6667, 0.2608], ["H", 0.3333, 0.0, 0.2608], ["H", 0.1667, 0.1667, 0.2608], ["H", 0.3333, 0.5, 0.2608], ["H", 0.5, 0.8333, 0.2608], ["H", 0.5, 0.3333, 0.2608], ["H", 0.6667, 0.6667, 0.2608], ["H", 0.8333, 0.0, 0.2608], ["H", 0.6667, 0.1667, 0.2608], ["H", 0.8333, 0.5, 0.2608], ["H", 0.0, 0.8333, 0.2608], ["H", 0.0, 0.3333, 0.2608], ["O", 0.7888, 0.3868, 0.6983], ["O", 0.4762, 0.1643, 0.913], ["Dy", 0.9071, 0.5091, 0.7343], ["Dy", 0.7314, 0.5267, 0.7959], ["O", 0.8539, 0.8895, 0.7432], ["Dy", 0.0062, 0.0019, 0.8774], ["O", 0.1405, 0.3168, 0.9636], ["Si", 0.2587, 0.9271, 0.7524], ["O", 0.2904, 0.6183, 0.8179], ["O", 0.3722, 0.2897, 0.7971], ["O", 0.0706, 0.4522, 0.7208], ["Dy", 0.3029, 0.6294, 0.736], ["O", 0.348, 0.5079, 0.7694], ["O", 0.8389, 0.154, 0.6397], ["O", 0.0249, 0.2059, 0.7734], ["O", 0.8523, 0.1696, 0.9626], ["O", 0.975, 0.9989, 0.6446], ["O", 0.5027, 0.5159, 0.6456], ["O", 0.2429, 0.1054, 0.8856], ["Dy", 0.8495, 0.2395, 0.7921], ["O", 0.2073, 0.7551, 0.7603], ["O", 0.4768, 0.6305, 0.8797], ["O", 0.4932, 0.2064, 0.8575], ["O", 0.4369, 0.0293, 0.7585], ["O", 0.7346, 0.6951, 0.9116], ["Dy", 0.7025, 0.2049, 0.6716], ["O", 0.9997, 0.3233, 0.8279], ["Dy", 0.5005, 0.7078, 0.6742], ["Dy", 0.2095, 0.3618, 0.8073], ["Si", 0.3398, 0.4662, 0.8838], ["O", 0.9991, 0.0327, 0.9642], ["O", 0.0127, 0.8847, 0.9193], ["O", 0.8283, 0.6748, 0.6439], ["Dy", 0.9864, 0.8988, 0.7017], ["O", 0.824, 0.041, 0.6892], ["O", 0.7441, 0.1661, 0.7463], ["O", 0.3454, 0.6675, 0.9628], ["Dy", 0.3385, 0.9549, 0.6775], ["Dy", 0.6806, 0.6011, 0.8666], ["O", 0.6703, 0.8411, 0.9635], ["O", 0.9147, 0.6778, 0.7088], ["O", 0.6863, 0.1556, 0.8326], ["Si", 0.4119, 0.22, 0.8879], ["O", 0.5571, 0.7774, 0.7483], ["Dy", 0.5336, 0.6693, 0.9366], ["Dy", 0.2579, 0.9944, 0.9332], ["O", 0.5365, 0.1138, 0.7065], ["O", 0.2567, 0.8635, 0.8316], ["Dy", 0.3071, 0.3104, 0.6764], ["Si", 0.7086, 0.006, 0.8376], ["Dy", 0.2968, 0.0836, 0.82], ["Si", 0.0027, 0.1735, 0.9488], ["Si", 0.0348, 0.696, 0.8819], ["O", 0.3366, 0.6695, 0.6409], ["Dy", 0.5134, 0.7141, 0.7984], ["Dy", 0.7061, 0.5243, 0.679], ["Dy", 0.4475, 0.3811, 0.7501], ["O", 0.1827, 0.9825, 0.7764], ["Si", 0.5866, 0.1589, 0.741], ["O", 0.1702, 0.8287, 0.6452], ["Dy", 0.1523, 0.5414, 0.6713], ["O", 0.0563, 0.5811, 0.8612], ["O", 0.7236, 0.4311, 0.8424], ["O", 0.6179, 0.3133, 0.7566], ["O", 0.1234, 0.1545, 0.7061], ["O", 0.2336, 0.3687, 0.8578], ["O", 0.3101, 0.1553, 0.9643], ["O", 0.3302, 0.5156, 0.6969], ["O", 0.5008, 0.5018, 0.9635], ["O", 0.9897, 0.4823, 0.9647], ["O", 0.5476, 0.8693, 0.8401], ["Dy", 0.9608, 0.9541, 0.7899], ["O", 0.6746, 0.3413, 0.9635], ["O", 0.6616, 0.3425, 0.6432], ["O", 0.1663, 0.3549, 0.6444], ["O", 0.2013, 0.7882, 0.8968], ["O", 0.6892, 0.8655, 0.6422], ["O", 0.0895, 0.0612, 0.8298], ["O", 0.3387, 0.7642, 0.6953], ["O", 0.9247, 0.732, 0.7976], ["O", 0.2083, 0.9405, 0.719], ["O", 0.7652, 0.9875, 0.8051], ["Si", 0.673, 0.2712, 0.8558], ["O", 0.8219, 0.0361, 0.8637], ["Dy", 0.1552, 0.62, 0.9377], ["Dy", 0.9747, 0.2043, 0.7263], ["O", 0.9785, 0.4802, 0.642], ["O", 0.4446, 0.3891, 0.891], ["O", 0.6579, 0.6043, 0.7568], ["O", 0.9076, 0.4703, 0.784], ["O", 0.7603, 0.2774, 0.8855], ["Dy", 0.0066, 0.3406, 0.8735], ["Dy", 0.6695, 0.1887, 0.936], ["Dy", 0.096, 0.6769, 0.806], ["O", 0.3278, 0.1533, 0.646], ["O", 0.9437, 0.7605, 0.8649], ["O", 0.846, 0.6806, 0.9628], ["O", 0.6291, 0.6306, 0.8227], ["O", 0.6814, 0.7193, 0.7017], ["Dy", 0.3293, 0.7453, 0.8584], ["O", 0.1677, 0.8104, 0.9633], ["O", 0.9996, 0.1756, 0.9129], ["O", 0.4936, 0.3773, 0.7042], ["Si", 0.6881, 0.7501, 0.7373], ["Si", 0.8352, 0.0123, 0.655], ["Si", 0.8825, 0.7253, 0.9288], ["O", 0.9364, 0.6152, 0.9122], ["O", 0.4957, 0.0097, 0.9613], ["O", 0.517, 0.0117, 0.6444], ["O", 0.2326, 0.4978, 0.9048]]}, "structure_after_r2scan": {"lattice_angstrom": [[9.228, 5.328, 0.0], [-9.228, 5.328, 0.0], [0.0, 0.0, 45.145]], "sites_fractional": [["Si", 0.9938, 0.4979, 0.607], ["Si", 0.1655, 0.831, 0.6092], ["Si", 0.0008, 0.9992, 0.6066], ["Si", 0.1662, 0.3372, 0.6082], ["Si", 0.3314, 0.6657, 0.6055], ["Si", 0.333, 0.1626, 0.6093], ["Si", 0.4992, 0.502, 0.6087], ["Si", 0.6678, 0.8354, 0.6045], ["Si", 0.5014, 0.0013, 0.6079], ["Si", 0.6657, 0.3378, 0.6073], ["Si", 0.8329, 0.669, 0.6089], ["Si", 0.8355, 0.169, 0.6034], ["C", 0.1637, 0.6654, 0.5934], ["C", 0.3333, 0.9982, 0.5942], ["C", 0.167, 0.1679, 0.595], ["C", 0.3333, 0.4996, 0.5931], ["C", 0.5004, 0.8349, 0.5931], ["C", 0.4971, 0.3334, 0.5944], ["C", 0.6657, 0.6675, 0.5936], ["C", 0.8352, 0.0008, 0.5918], ["C", 0.6669, 0.1692, 0.5935], ["C", 0.831, 0.5025, 0.5931], ["C", 0.0008, 0.834, 0.5942], ["C", 0.0008, 0.3347, 0.5925], ["Si", 0.1657, 0.6666, 0.5516], ["Si", 0.3332, 0.9995, 0.552], ["Si", 0.1671, 0.167, 0.552], ["Si", 0.3333, 0.4993, 0.5515], ["Si", 0.4997, 0.8336, 0.5511], ["Si", 0.4991, 0.3334, 0.5521], ["Si", 0.6661, 0.666, 0.5515], ["Si", 0.834, 0.9998, 0.5503], ["Si", 0.6662, 0.1674, 0.5513], ["Si", 0.8328, 0.5007, 0.5516], ["Si", 0.0004, 0.8332, 0.5518], ["Si", 0.0008, 0.3341, 0.5509], ["C", 0.1667, 0.5, 0.5374], ["C", 0.3333, 0.8333, 0.5374], ["C", 0.1667, 1.0, 0.5374], ["C", 0.3333, 0.3333, 0.5374], ["C", 0.5, 0.6667, 0.5374], ["C", 0.5, 0.1667, 0.5374], ["C", 0.6667, 0.5, 0.5374], ["C", 0.8333, 0.8333, 0.5374], ["C", 0.6667, 1.0, 0.5374], ["C", 0.8333, 0.3333, 0.5374], ["C", 0.0, 0.6667, 0.5374], ["C", 0.0, 0.1667, 0.5374], ["Si", 0.1667, 0.5, 0.4955], ["Si", 0.3333, 0.8333, 0.4955], ["Si", 0.1667, 1.0, 0.4955], ["Si", 0.3333, 0.3333, 0.4955], ["Si", 0.5, 0.6667, 0.4955], ["Si", 0.5, 0.1667, 0.4955], ["Si", 0.6667, 0.5, 0.4955], ["Si", 0.8333, 0.8333, 0.4955], ["Si", 0.6667, 1.0, 0.4955], ["Si", 0.8333, 0.3333, 0.4955], ["Si", 0.0, 0.6667, 0.4955], ["Si", 0.0, 0.1667, 0.4955], ["C", 0.1667, 0.6667, 0.4815], ["C", 0.3333, 0.0, 0.4815], ["C", 0.1667, 0.1667, 0.4815], ["C", 0.3333, 0.5, 0.4815], ["C", 0.5, 0.8333, 0.4815], ["C", 0.5, 0.3333, 0.4815], ["C", 0.6667, 0.6667, 0.4815], ["C", 0.8333, 0.0, 0.4815], ["C", 0.6667, 0.1667, 0.4815], ["C", 0.8333, 0.5, 0.4815], ["C", 0.0, 0.8333, 0.4815], ["C", 0.0, 0.3333, 0.4815], ["Si", 0.1667, 0.6667, 0.4397], ["Si", 0.3333, 0.0, 0.4397], ["Si", 0.1667, 0.1667, 0.4397], ["Si", 0.3333, 0.5, 0.4397], ["Si", 0.5, 0.8333, 0.4397], ["Si", 0.5, 0.3333, 0.4397], ["Si", 0.6667, 0.6667, 0.4397], ["Si", 0.8333, 0.0, 0.4397], ["Si", 0.6667, 0.1667, 0.4397], ["Si", 0.8333, 0.5, 0.4397], ["Si", 0.0, 0.8333, 0.4397], ["Si", 0.0, 0.3333, 0.4397], ["C", 1.0, 0.5, 0.4259], ["C", 0.1667, 0.8333, 0.4259], ["C", 0.0, 0.0, 0.4259], ["C", 0.1667, 0.3333, 0.4259], ["C", 0.3333, 0.6667, 0.4259], ["C", 0.3333, 0.1667, 0.4259], ["C", 0.5, 0.5, 0.4259], ["C", 0.6667, 0.8333, 0.4259], ["C", 0.5, 1.0, 0.4259], ["C", 0.6667, 0.3333, 0.4259], ["C", 0.8333, 0.6667, 0.4259], ["C", 0.8333, 0.1667, 0.4259], ["Si", 1.0, 0.5, 0.3839], ["Si", 0.1667, 0.8333, 0.3839], ["Si", 0.0, 0.0, 0.3839], ["Si", 0.1667, 0.3333, 0.3839], ["Si", 0.3333, 0.6667, 0.3839], ["Si", 0.3333, 0.1667, 0.3839], ["Si", 0.5, 0.5, 0.3839], ["Si", 0.6667, 0.8333, 0.3839], ["Si", 0.5, 1.0, 0.3839], ["Si", 0.6667, 0.3333, 0.3839], ["Si", 0.8333, 0.6667, 0.3839], ["Si", 0.8333, 0.1667, 0.3839], ["C", 0.1667, 0.6667, 0.37], ["C", 0.3333, 0.0, 0.37], ["C", 0.1667, 0.1667, 0.37], ["C", 0.3333, 0.5, 0.37], ["C", 0.5, 0.8333, 0.37], ["C", 0.5, 0.3333, 0.37], ["C", 0.6667, 0.6667, 0.37], ["C", 0.8333, 0.0, 0.37], ["C", 0.6667, 0.1667, 0.37], ["C", 0.8333, 0.5, 0.37], ["C", 0.0, 0.8333, 0.37], ["C", 0.0, 0.3333, 0.37], ["H", 0.1667, 0.6667, 0.3463], ["H", 0.3333, 0.0, 0.3463], ["H", 0.1667, 0.1667, 0.3463], ["H", 0.3333, 0.5, 0.3463], ["H", 0.5, 0.8333, 0.3463], ["H", 0.5, 0.3333, 0.3463], ["H", 0.6667, 0.6667, 0.3463], ["H", 0.8333, 0.0, 0.3463], ["H", 0.6667, 0.1667, 0.3463], ["H", 0.8333, 0.5, 0.3463], ["H", 0.0, 0.8333, 0.3463], ["H", 0.0, 0.3333, 0.3463], ["Si", 0.996, 0.4942, 0.0005], ["Si", 0.1676, 0.8272, 0.9999], ["Si", 0.0012, 0.0039, 0.0005], ["Si", 0.1648, 0.331, 0.0004], ["Si", 0.337, 0.6654, 0.9998], ["Si", 0.3301, 0.1643, 0.9997], ["Si", 0.5004, 0.4965, 0.9994], ["Si", 0.6673, 0.8332, 0.9993], ["Si", 0.4979, 0.9988, 0.998], ["Si", 0.6669, 0.3352, 0.9994], ["Si", 0.8347, 0.6675, 0.9994], ["Si", 0.835, 0.1653, 0.0009], ["C", 0.167, 0.6618, 0.0137], ["C", 0.3323, 0.9971, 0.0133], ["C", 0.1666, 0.1671, 0.0147], ["C", 0.333, 0.4975, 0.0132], ["C", 0.5006, 0.834, 0.0132], ["C", 0.4989, 0.3305, 0.0135], ["C", 0.6677, 0.666, 0.0133], ["C", 0.8328, 0.9986, 0.0141], ["C", 0.6671, 0.1657, 0.0125], ["C", 0.8332, 0.5013, 0.0138], ["C", 0.0022, 0.8348, 0.0124], ["C", 0.999, 0.3307, 0.0147], ["Si", 0.167, 0.6658, 0.0556], ["Si", 0.3333, 0.9993, 0.0553], ["Si", 0.1668, 0.1669, 0.056], ["Si", 0.333, 0.4992, 0.0555], ["Si", 0.4999, 0.8336, 0.0553], ["Si", 0.4998, 0.3329, 0.0554], ["Si", 0.6669, 0.6663, 0.0553], ["Si", 0.833, 0.9996, 0.0559], ["Si", 0.6665, 0.1661, 0.0552], ["Si", 0.8329, 0.5003, 0.0556], ["Si", 0.0005, 0.8339, 0.0553], ["Si", 0.9997, 0.3327, 0.0561], ["C", 0.1667, 0.5, 0.0696], ["C", 0.3333, 0.8333, 0.0696], ["C", 0.1667, 1.0, 0.0696], ["C", 0.3333, 0.3333, 0.0696], ["C", 0.5, 0.6667, 0.0696], ["C", 0.5, 0.1667, 0.0696], ["C", 0.6667, 0.5, 0.0696], ["C", 0.8333, 0.8333, 0.0696], ["C", 0.6667, 1.0, 0.0696], ["C", 0.8333, 0.3333, 0.0696], ["C", 0.0, 0.6667, 0.0696], ["C", 0.0, 0.1667, 0.0696], ["Si", 0.1667, 0.5, 0.1115], ["Si", 0.3333, 0.8333, 0.1115], ["Si", 0.1667, 1.0, 0.1115], ["Si", 0.3333, 0.3333, 0.1115], ["Si", 0.5, 0.6667, 0.1115], ["Si", 0.5, 0.1667, 0.1115], ["Si", 0.6667, 0.5, 0.1115], ["Si", 0.8333, 0.8333, 0.1115], ["Si", 0.6667, 1.0, 0.1115], ["Si", 0.8333, 0.3333, 0.1115], ["Si", 0.0, 0.6667, 0.1115], ["Si", 0.0, 0.1667, 0.1115], ["C", 0.1667, 0.6667, 0.1255], ["C", 0.3333, 0.0, 0.1255], ["C", 0.1667, 0.1667, 0.1255], ["C", 0.3333, 0.5, 0.1255], ["C", 0.5, 0.8333, 0.1255], ["C", 0.5, 0.3333, 0.1255], ["C", 0.6667, 0.6667, 0.1255], ["C", 0.8333, 0.0, 0.1255], ["C", 0.6667, 0.1667, 0.1255], ["C", 0.8333, 0.5, 0.1255], ["C", 0.0, 0.8333, 0.1255], ["C", 0.0, 0.3333, 0.1255], ["Si", 0.1667, 0.6667, 0.1673], ["Si", 0.3333, 0.0, 0.1673], ["Si", 0.1667, 0.1667, 0.1673], ["Si", 0.3333, 0.5, 0.1673], ["Si", 0.5, 0.8333, 0.1673], ["Si", 0.5, 0.3333, 0.1673], ["Si", 0.6667, 0.6667, 0.1673], ["Si", 0.8333, 0.0, 0.1673], ["Si", 0.6667, 0.1667, 0.1673], ["Si", 0.8333, 0.5, 0.1673], ["Si", 0.0, 0.8333, 0.1673], ["Si", 0.0, 0.3333, 0.1673], ["C", 1.0, 0.5, 0.1811], ["C", 0.1667, 0.8333, 0.1811], ["C", 0.0, 0.0, 0.1811], ["C", 0.1667, 0.3333, 0.1811], ["C", 0.3333, 0.6667, 0.1811], ["C", 0.3333, 0.1667, 0.1811], ["C", 0.5, 0.5, 0.1811], ["C", 0.6667, 0.8333, 0.1811], ["C", 0.5, 1.0, 0.1811], ["C", 0.6667, 0.3333, 0.1811], ["C", 0.8333, 0.6667, 0.1811], ["C", 0.8333, 0.1667, 0.1811], ["Si", 1.0, 0.5, 0.2231], ["Si", 0.1667, 0.8333, 0.2231], ["Si", 0.0, 0.0, 0.2231], ["Si", 0.1667, 0.3333, 0.2231], ["Si", 0.3333, 0.6667, 0.2231], ["Si", 0.3333, 0.1667, 0.2231], ["Si", 0.5, 0.5, 0.2231], ["Si", 0.6667, 0.8333, 0.2231], ["Si", 0.5, 1.0, 0.2231], ["Si", 0.6667, 0.3333, 0.2231], ["Si", 0.8333, 0.6667, 0.2231], ["Si", 0.8333, 0.1667, 0.2231], ["C", 0.1667, 0.6667, 0.2371], ["C", 0.3333, 0.0, 0.2371], ["C", 0.1667, 0.1667, 0.2371], ["C", 0.3333, 0.5, 0.2371], ["C", 0.5, 0.8333, 0.2371], ["C", 0.5, 0.3333, 0.2371], ["C", 0.6667, 0.6667, 0.2371], ["C", 0.8333, 0.0, 0.2371], ["C", 0.6667, 0.1667, 0.2371], ["C", 0.8333, 0.5, 0.2371], ["C", 0.0, 0.8333, 0.2371], ["C", 0.0, 0.3333, 0.2371], ["H", 0.1667, 0.6667, 0.2608], ["H", 0.3333, 0.0, 0.2608], ["H", 0.1667, 0.1667, 0.2608], ["H", 0.3333, 0.5, 0.2608], ["H", 0.5, 0.8333, 0.2608], ["H", 0.5, 0.3333, 0.2608], ["H", 0.6667, 0.6667, 0.2608], ["H", 0.8333, 0.0, 0.2608], ["H", 0.6667, 0.1667, 0.2608], ["H", 0.8333, 0.5, 0.2608], ["H", 0.0, 0.8333, 0.2608], ["H", 0.0, 0.3333, 0.2608], ["O", 0.793, 0.3772, 0.7004], ["O", 0.474, 0.1553, 0.913], ["Dy", 0.9268, 0.514, 0.7341], ["Dy", 0.7244, 0.5048, 0.7952], ["O", 0.8568, 0.8689, 0.7427], ["Dy", 0.0034, 0.9899, 0.8774], ["O", 0.1399, 0.3141, 0.9635], ["Si", 0.2465, 0.9002, 0.7516], ["O", 0.2853, 0.6018, 0.8178], ["O", 0.3623, 0.2684, 0.7966], ["O", 0.076, 0.4393, 0.7205], ["Dy", 0.307, 0.6158, 0.736], ["O", 0.3512, 0.4944, 0.77], ["O", 0.838, 0.1511, 0.6407], ["O", 0.0204, 0.1894, 0.773], ["O", 0.8523, 0.1663, 0.9625], ["O", 0.9755, 0.9968, 0.6445], ["O", 0.5006, 0.5109, 0.6455], ["O", 0.2403, 0.0943, 0.885], ["Dy", 0.8438, 0.22, 0.7914], ["O", 0.1832, 0.7234, 0.7585], ["O", 0.4774, 0.6173, 0.8781], ["O", 0.49, 0.1884, 0.857], ["O", 0.425, 0.9864, 0.757], ["O", 0.7326, 0.6865, 0.9112], ["Dy", 0.6969, 0.1984, 0.6719], ["O", 0.9969, 0.3126, 0.8272], ["Dy", 0.5026, 0.6954, 0.6737], ["Dy", 0.2071, 0.3459, 0.8067], ["Si", 0.3391, 0.4546, 0.8828], ["O", 1.0, 0.0298, 0.964], ["O", 0.0114, 0.8763, 0.9192], ["O", 0.8274, 0.6742, 0.6443], ["Dy", 0.9835, 0.8881, 0.6991], ["O", 0.8273, 0.0279, 0.6896], ["O", 0.7318, 0.1362, 0.7469], ["O", 0.3457, 0.6635, 0.9629], ["Dy", 0.3357, 0.9389, 0.6775], ["Dy", 0.6796, 0.5891, 0.8661], ["O", 0.6673, 0.8342, 0.9633], ["O", 0.9217, 0.6701, 0.7065], ["O", 0.6852, 0.1411, 0.8323], ["Si", 0.4098, 0.2069, 0.8871], ["O", 0.5615, 0.7569, 0.749], ["Dy", 0.5317, 0.663, 0.9363], ["Dy", 0.2553, 0.9899, 0.9337], ["O", 0.532, 0.0976, 0.7065], ["O", 0.2494, 0.8421, 0.8313], ["Dy", 0.309, 0.3007, 0.676], ["Si", 0.7053, 0.9903, 0.8379], ["Dy", 0.2895, 0.0633, 0.82], ["Si", 0.0028, 0.1702, 0.9487], ["Si", 0.0325, 0.6849, 0.8819], ["O", 0.335, 0.6659, 0.6415], ["Dy", 0.511, 0.7016, 0.7989], ["Dy", 0.7128, 0.5171, 0.6793], ["Dy", 0.4437, 0.361, 0.749], ["O", 0.1775, 0.9587, 0.7767], ["Si", 0.5747, 0.1277, 0.7416], ["O", 0.1665, 0.8279, 0.6453], ["Dy", 0.153, 0.5277, 0.6713], ["O", 0.051, 0.567, 0.8614], ["O", 0.7196, 0.4161, 0.8423], ["O", 0.5913, 0.2726, 0.7584], ["O", 0.1277, 0.1478, 0.7064], ["O", 0.2297, 0.354, 0.8574], ["O", 0.3102, 0.1519, 0.9643], ["O", 0.3365, 0.5056, 0.6976], ["O", 0.5012, 0.4994, 0.9636], ["O", 0.9911, 0.4811, 0.9647], ["O", 0.5432, 0.8556, 0.8408], ["Dy", 0.9562, 0.9331, 0.7898], ["O", 0.6736, 0.3386, 0.9636], ["O", 0.6638, 0.3397, 0.6437], ["O", 0.1674, 0.3508, 0.6447], ["O", 0.1989, 0.7773, 0.8963], ["O", 0.6878, 0.8623, 0.6423], ["O", 0.0834, 0.041, 0.8297], ["O", 0.3408, 0.7523, 0.696], ["O", 0.9177, 0.7099, 0.7977], ["O", 0.2004, 0.9234, 0.7185], ["O", 0.7619, 0.9684, 0.8057], ["Si", 0.6704, 0.2559, 0.8554], ["O", 0.819, 0.023, 0.864], ["Dy", 0.1572, 0.6158, 0.9376], ["Dy", 0.9733, 0.1919, 0.726], ["O", 0.9808, 0.4812, 0.6425], ["O", 0.4436, 0.3764, 0.8897], ["O", 0.6617, 0.5793, 0.7541], ["O", 0.898, 0.449, 0.7827], ["O", 0.7576, 0.2631, 0.8851], ["Dy", 0.0045, 0.3291, 0.8732], ["Dy", 0.6691, 0.1858, 0.9364], ["Dy", 0.0873, 0.6524, 0.8067], ["O", 0.3279, 0.1496, 0.6454], ["O", 0.9412, 0.749, 0.8648], ["O", 0.8452, 0.6765, 0.9628], ["O", 0.6269, 0.6159, 0.8215], ["O", 0.6846, 0.7074, 0.7011], ["Dy", 0.3239, 0.727, 0.8586], ["O", 0.1697, 0.8064, 0.9633], ["O", 0.0006, 0.1712, 0.9128], ["O", 0.4969, 0.3634, 0.7031], ["Si", 0.6913, 0.7306, 0.7369], ["Si", 0.8348, 0.0076, 0.6549], ["Si", 0.88, 0.717, 0.9287], ["O", 0.9341, 0.6068, 0.9123], ["O", 0.4967, 0.0074, 0.9614], ["O", 0.5144, 0.0074, 0.6445], ["O", 0.2343, 0.4928, 0.9034]]}, "definitions": "The barrier for holes is the channel's valence edge less the insulator's, and that for electrons is the insulator's conduction edge less the channel's. By our own rule, the glass's valence edge passes over one filled level for every 20 anions, which in oxides usually puts it 0.2 to 0.7 eV under the highest, and with nitrogen can put it further. Its conduction edge passes over up to as many empty levels that are spread over fewer than ten atoms.", "run_times": ["r²SCAN and HSE06 on the channel's crystal in our DFT code (8 atoms): 8 s on 16 vCPUs (Intel Xeon).", "melt, quench and vibrations of the glass with PET-MAD, 6 runs (106 atoms): 1,782 to 1,989 s each on 4 vCPUs (AMD EPYC).", "r²SCAN relaxation of the glass in our DFT code, 6 runs (106 atoms): 130 to 614 s each on 16 vCPUs (AMD EPYC, Intel Xeon).", "levels of the glass in our DFT code, once with HSE06 and twice with dielectric-dependent PBE0, 6 runs (106 atoms): 234 to 644 s each on 16 vCPUs (AMD EPYC, Intel Xeon).", "melt and quench of the insulator on the channel with PET-MAD, 10 runs (278 atoms): 662 to 10,137 s each on 16 vCPUs (AMD EPYC, Intel Xeon).", "r²SCAN relaxation of the stack in our DFT code, 10 runs (374 atoms): 207 to 445 s each on 16 vCPUs (AMD EPYC, Intel Xeon)."]}